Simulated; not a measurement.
{"formula": "C3H7NO7Zn", "space_group": "P2_12_12_1", "property": "band gap", "method": {"name": "HSE06, without phonons or spin–orbit coupling, but for the values that name the coupling", "program": "dft"}, "notes": ["HSE06's band edges were sought on its k-mesh, at points where the ground state's bands lie at or near their edges, and where its own levels pointed to a narrower gap. So a place that symmetry doesn't fix is usually taken from those bands, and is only rough.", "Coordinates of k are in the reciprocal axes of the conventional cell."], "structure": {"cell": {"a": 7.634, "b": 7.695, "c": 12.705}, "sites": [["N", "4a", -0.0015, 0.1284, 0.2678], ["H", "4a", 0.0393, 0.6524, 0.7145], ["H", "4a", 0.0568, 0.0951, 0.3388], ["H", "4a", 0.0926, 0.7262, 0.2192], ["H", "4a", 0.0938, 0.1697, 0.2141], ["H", "4a", 0.0905, 0.8094, 0.0399], ["H", "4a", 0.2056, 0.5243, 0.2931], ["H", "4a", 0.2261, 0.6997, 0.4704], ["Zn", "4a", 0.0623, 0.9928, 0.5858], ["C", "4a", 0.0833, 0.2197, 0.7663], ["C", "4a", 0.1877, 0.2825, 0.039], ["C", "4a", 0.178, 0.7869, 0.9721], ["O", "4a", 0.0428, 0.3577, 0.0417], ["O", "4a", 0.0853, 0.4821, 0.2762], ["O", "4a", 0.1083, 0.3666, 0.8082], ["O", "4a", 0.1383, 0.6726, 0.9065], ["O", "4a", 0.1871, 0.1192, 0.4647], ["O", "4a", 0.19, 0.1481, 0.7048], ["O", "4a", 0.2427, 0.1848, 0.1121]], "relaxed_in": "r²SCAN+rVV10", "starting_structure": "a measured one from the Crystallography Open Database"}, "values": {"band_gap_eV": 6.31, "gap_type": "indirect", "valence_top_at": "near k = (0.26, 0, 0)", "conduction_bottom_at": "zone-boundary point k = (0, 0.5, 0)", "least_direct_gap_eV": 6.37, "least_direct_gap_at": "near k = (0, 0.33, 0)", "band_gap_with_spin_orbit_eV": 6.31}, "ground_state": {"method": "r²SCAN+rVV10", "program": "dft", "energy_above_hull_meV_per_atom": 222, "band_gap_eV": 4.76, "magnetic_order": "none"}, "notes_on_the_results": {"notes": ["Spin–orbit coupling doesn't change the gap in r²SCAN on this structure, and so is taken not to change HSE06's."], "on_the_method": {"known_error": "In our tests on 19 crystals other than halides to which it gave over 6 eV, HSE06 missed the measured gap, mostly an edge of absorption, by 0.65 eV on average, and was usually too narrow."}}, "run_times": {"this_property": ["HSE06 single point with band energies (76 atoms, 8 k-points, bands at 7 k-points): 41 s on 32 vCPUs (AMD EPYC).", "r²SCAN single point, 2 runs (76 atoms): 16 s (18 k-points) and 25 s (75 k-points) on 16 vCPUs (AMD EPYC).", "r²SCAN single point with band energies, 2 runs (76 atoms, 18 k-points): 27 s (bands at 25 k-points) and 40 s (bands at 38 k-points) on 16 vCPUs (AMD EPYC).", "r²SCAN+SOC single point with band energies (76 atoms, 18 k-points, with a search for the band edges over many further k-points): 4.8 min on 16 vCPUs (AMD EPYC).", "Together these used 2.1 vCPU-hours.", "Of these, the runs added for a study of the band edges with spin–orbit coupling (methods run: r²SCAN, r²SCAN+SOC) used 1.8 vCPU-hours.", "A calculation may also rest on runs that weren't added for it."]}}